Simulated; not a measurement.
{"formula": "YGe", "space_group": "Pnma", "property": "surface energy and work function", "of": {"face": "(1 0 0)", "termination": "Y, with Ge at 1.11 Å beneath it as cut"}, "method": {"name": "r²SCAN on a slab", "program": "dft", "known_error": "In our r²SCAN tests, work functions were 0.2 eV too low on average and up to 0.7 (37 faces of 16 crystals), and five elements' mean surface energies within 21% of measurement; compounds' are untested."}, "notes": ["The surface stress is rough: in our test on one face of a metal, it went from 0.8 to 1.9 N/m with the mesh and the thickness.", "The cut breaks 26.3 Y–Ge (2.97 to 3.25 Å) and 17.6 Y–Y (3.67 Å) bonds per nm², for the two new faces together.", "The slab is bare and stoichiometric. A learned potential (PET-OMat) chose its cut and starting positions, from which r²SCAN relaxed it. A reconstruction may have been missed, and no other thickness was tried."], "structure": {"cell": {"a": 7.973, "b": 3.941, "c": 5.78}, "sites": [["Y", "4c", 0.1804, 0.25, 0.1188], ["Ge", "4c", 0.0416, 0.25, 0.6426]], "relaxed_in": "r²SCAN", "starting_structure": "a calculated one from the Alexandria database", "slab": {"atoms": 16, "thickness_A": 15.9, "surface_cell": {"a": 3.94, "b": 5.78, "gamma": 90.0}}}, "values": {"surface_energy_J_per_m2": 1.63, "work_function_eV": 2.41, "tensile_surface_stress_averaged_over_directions_N_per_m": 0.8, "outer_atoms_move_out_from_slab_middle_A": {"Y": -0.24}}, "ground_state": {"method": "r²SCAN", "program": "dft", "energy_above_hull_meV_per_atom": 0, "magnetic_order": "none"}, "run_times": {"this_property": ["The learned potential PET-OMat, first guess at the structure, which DFT may not use (8 atoms): 9 s on 4 vCPUs (AMD EPYC).", "The learned potential PET-OMat, screening and relaxations of candidate slabs, 3 runs (at most 112 atoms): from 24 s (1 face) to 85 s (14 faces) on 16 vCPUs, summing to 2.3 min.", "r²SCAN relaxation in a fixed cell, 3 runs (cell with vacuum): from 28 s (24 atoms, 50 k-points, 4 steps) to 57 s (32 atoms, 28 k-points, 5 steps) on 16 vCPUs (AMD EPYC), summing to 1.9 min.", "r²SCAN single point, 6 runs: from 11 s (8 atoms, 1,176 k-points) to 43 s (32 atoms, 50 k-points, cell with vacuum) on 16 vCPUs (AMD EPYC), summing to 2.4 min.", "Together these used 1.8 vCPU-hours.", "These runs were for 3 cuts of its faces together."]}}